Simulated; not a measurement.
{"formula": "Cu3P11", "space_group": "Cm", "property": "band gap under pressure", "method": {"name": "r²SCAN, from cells of slightly less and more volume with the shape and atoms relaxed, at 0 K", "program": "dft", "known_error": "In our tests of r²SCAN on nine mostly stiff crystals without moments, the gap's dE/d ln V was on average 1.0 eV from the measured one and its dE/dP 7 meV per GPa, though a soft crystal's error per GPa can be many times that."}, "caution": "Some of these results are doubtful; see the notes after them.", "structure": {"cell": {"a": 12.616, "b": 7.239, "c": 6.336, "beta": 119.44}, "sites": [["Cu", "2a", 0, 0, 0], ["Cu", "2a", 0.2878, 0, 0.5656], ["Cu", "2a", 0.5789, 0, 0.3892], ["P", "2a", 0.0808, 0, 0.4247], ["P", "2a", 0.4724, 0, 0.9547], ["P", "2a", 0.7988, 0, 0.6075], ["P", "4b", 0.018, 0.2535, 0.5199], ["P", "4b", 0.0679, 0.2624, 0.9092], ["P", "4b", 0.2573, 0.3433, 0.0419], ["P", "4b", 0.3245, 0.2651, 0.4191]], "relaxed_in": "r²SCAN", "starting_structure": "a calculated one from the Open Quantum Materials Database"}, "values": {"gap_slope_with_pressure_meV_per_GPa": null, "gap_slope_with_log_volume_eV": null, "least_direct_gap_slope_with_log_volume_eV": null, "hydrostatic_bulk_modulus_GPa": 72.7}, "ground_state": {"method": "r²SCAN", "program": "dft", "energy_above_hull_meV_per_atom": 22, "band_gap_eV": 0.89, "magnetic_order": "none"}, "notes_on_the_results": {"notes": ["With 2% less and more volume (steps of 0.02 in ln V), and the shape and atoms relaxed, the pressure changes by +1.52 and −1.38 GPa, which is a bulk modulus of 72.7 GPa. Each 1% of volume changes a by 0.38%, b by 0.29% and c by 0.39%, and the angles too.", "The r²SCAN gap changes by −51 meV when squeezed and by +43 meV when stretched. Those make no single slope. The squeezed side alone gives a dE/d ln V of 2.57 eV and the stretched side 2.14, and neither counts as a result.", "The least direct gap changes by −37 meV when squeezed and by +17 meV when stretched. Those make no single slope. The squeezed side alone gives a dE/d ln V of 1.85 eV and the stretched side 0.83, and neither counts as a result.", "The remaining notes are on the crystal's structure and ground state.", "At its size, the gap in r²SCAN is typically 20 to 40% too narrow, by our tests, and can be under half the real one."]}, "run_times": {"this_property": ["r²SCAN relaxation in a fixed cell, 9 runs (14 atoms, 144 k-points): from 17 s (3 steps) to 38 s (6 steps) on 16 vCPUs (AMD EPYC), summing to 3.6 min.", "r²SCAN single point with band energies, 3 runs (14 atoms, 105 k-points, bands at 54 k-points): 11 to 12 s each on 16 vCPUs (AMD EPYC), summing to 35 s.", "Together these used 67 vCPU-minutes."]}}